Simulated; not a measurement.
{"formula": "K2PtCl4", "space_group": "P4/mmm", "property": "lattice thermal conductivity", "of": {"temperature_K": 300}, "method": {"name": "the phonons' Boltzmann equation with three-phonon, four-phonon and isotope scattering, and wave-like tunnelling between branches, on forces from r²SCAN+rVV10", "program": "The DFT code, phono3py 4.13 and FourPhonon 1.3, with our own scripts for the force constants", "known_error": "In our test of r²SCAN near 300 K on 7 crystals with such strongly damped phonons, it was typically a factor of 1.4 from the measured value, and mostly too low."}, "notes": ["The conductivity is a mean over directions, for the perfect lattice as it is at 0 K, whether or not that survives to this temperature.", "The force constants were fitted to the forces in 98 randomly displaced supercells, with Born charges found by perturbation theory with r²SCAN.", "The strongest bonds set the cubic forces' share, which says little of a loosely held atom.", "The carriers' medians are weighted by the heat that each mode carries, and that of the free path needn't be the product of the other two. These medians follow whichever modes still carry the heat, so more scattering can raise them.", "Branches are counted from the lowest at each wavevector.", "The phonons' mesh has 1,377 wavevectors, and a listed mode's share of the heat is that of all its equivalent wavevectors together. The modes nearest Γ also stand for the longer waves that the mesh misses, so their shares, and those of the lowest frequencies, depend on the mesh.", "Tunnelling between branches is in the conductivity, and is left out of the shares of the heat and of the medians.", "Wavevectors q are in the reciprocal axes of the conventional cell.", "The values leave out spin–orbit coupling.", "The remaining notes are on the crystal's structure and ground state.", "In our tests on compounds of Rh, Ir, Pd, Pt or Au with oxygen or a halogen, the gap in r²SCAN+rVV10 was typically 30 to 50% narrower than HSE06's, which may itself be too wide.", "With spin–orbit coupling a gap in r²SCAN+rVV10 is usually too narrow, so it needn't be nearer the real one than the gap without."], "caution": "Some of these results are doubtful; see the notes after them.", "values": {"conductivity_W_per_m_K": 0.96, "conductivity_by_axis_W_per_m_K": {"a": 1.0, "b": 1.0, "c": 0.83}, "isotopically_pure_conductivity_W_per_m_K": 0.97, "conductivity_in_100_nm_grains_W_per_m_K": 0.78, "conductivity_by_axis_within_one_100_nm_grain_W_per_m_K": {"a": 0.85, "b": 0.85, "c": 0.66}, "frequency_below_which_heat_is_carried_in_100_nm_grains_cm-1": {"50%": 38, "90%": 120}, "percent_of_heat_by_the_lowest_three_branches_in_100_nm_grains": 71, "lattice_thermal_diffusivity_mm2_per_s": 0.68, "isochoric_heat_capacity_MJ_per_m3_K": 1.4, "heat_carriers": {"median_free_path_nm": 10, "median_speed_km_per_s": 1.6, "median_lifetime_ps": 6.6, "percent_of_heat_capacity_that_carries_half_the_heat": 1.5}, "frequency_below_which_heat_is_carried_cm-1": {"50%": 33, "90%": 112}, "percent_of_heat_by_frequency_cm-1": {"0 to 20": 28, "20 to 40": 34, "40 to 60": 15, "60 to 80": 8, "80 to 100": 4, "100 to 120": 4, "120 to 140": 4, "over 140": 4}, "percent_of_heat_by_branch": {"1": 18, "2": 30, "3": 29, "4": 4, "5": 4, "6": 3, "7 to 21": 13}, "modes_that_carry_the_most_heat": [{"branch": 3, "at": "q = (1/9, 0, 0)", "equivalent_wavevectors": 4, "frequency_cm-1": 17, "speed_km_per_s": 3.1, "lifetime_ps": 46, "percent_of_heat": 6.2}, {"branch": 2, "at": "q = (1/9, 0, 1/17)", "equivalent_wavevectors": 8, "frequency_cm-1": 12, "speed_km_per_s": 1.7, "lifetime_ps": 66, "percent_of_heat": 4.2}, {"branch": 3, "at": "q = (0, 0, 1/17)", "equivalent_wavevectors": 2, "frequency_cm-1": 13, "speed_km_per_s": 2.7, "lifetime_ps": 87, "percent_of_heat": 3.8}, {"branch": 2, "at": "q = (1/9, 1/9, 0)", "equivalent_wavevectors": 4, "frequency_cm-1": 15, "speed_km_per_s": 2.0, "lifetime_ps": 52, "percent_of_heat": 2.4}, {"branch": 3, "at": "q = (1/9, 0, 1/17)", "equivalent_wavevectors": 8, "frequency_cm-1": 21, "speed_km_per_s": 2.9, "lifetime_ps": 12, "percent_of_heat": 2.2}, {"branch": 2, "at": "q = (1/9, 1/9, 1/17)", "equivalent_wavevectors": 8, "frequency_cm-1": 17, "speed_km_per_s": 1.9, "lifetime_ps": 24, "percent_of_heat": 1.8}, {"branch": 3, "at": "q = (1/9, 1/9, 0)", "equivalent_wavevectors": 4, "frequency_cm-1": 22, "speed_km_per_s": 2.7, "lifetime_ps": 18, "percent_of_heat": 1.5}, {"branch": 2, "at": "q = (2/9, 1/9, 1/17)", "equivalent_wavevectors": 16, "frequency_cm-1": 23, "speed_km_per_s": 1.9, "lifetime_ps": 11, "percent_of_heat": 1.3}], "heat_capacity_weighted_anharmonic_linewidth_percent_of_frequency": 5.5, "cubic_forces_at_classical_thermal_displacements_percent_of_harmonic": 24, "four_phonon_percent_of_heat_carrying_phonons_scattering": 13, "tunnelling_percent_of_conductivity": 12}, "structure": {"cell": {"a": 6.958, "c": 4.045}, "sites": [["K", "2e", 0, 0.5, 0.5], ["Pt", "1a", 0, 0, 0], ["Cl", "4j", 0.2351, 0.2351, 0]], "relaxed_in": "r²SCAN+rVV10", "starting_structure": "a measured one from the Crystallography Open Database"}, "ground_state": {"method": "r²SCAN+rVV10", "program": "dft", "energy_above_hull_meV_per_atom": 16, "magnetic_order": "none"}, "notes_on_the_results": {"notes": ["The conductivity would be 14% higher without four-phonon scattering, and unchanged in the relaxation-time approximation.", "Our own correction for the longest sound waves, which phono3py's mesh samples poorly, gives 10% of the conductivity.", "The grains' walls are taken to scatter every phonon. The conductivity in grains includes 0.12 W/(m K) of tunnelling, which was calculated again with the walls' scattering added to the modes' widths. The values by axis within one grain include tunnelling.", "Tunnelling isn't calculated again for the mean values without four-phonon scattering and with one isotope of each element, but is held at 0.12 W/(m K).", "By the fitted force constants, the lowest optical mode at Γ is 90 cm⁻¹, moving the atoms mostly along c, with 100% of its kinetic energy on Cl; and the lowest mode of the waves that double the cell, at X, is 28 cm⁻¹, moving the atoms mostly perpendicular to c, with 58% of its kinetic energy on Pt and 35% on Cl. Under 40 cm⁻¹ the fit can be off by tens of cm⁻¹, and can hide a weak instability. A mode can be low because its atoms are heavy, so these shares needn't show which atom is held most loosely.", "At 300 K its phonons are strongly damped. Heat then also shifts their frequencies, which is left out, and can change the value by a third or more.", "A separate calculation of its harmonic spectrum, by frozen waves, found no imaginary mode at its own wavevectors."]}, "run_times": {"this_property": ["Drawing of randomly displaced supercells: 1 s on 4 vCPUs (Intel Xeon).", "r²SCAN+rVV10 single point, 74 runs: from 7 s (21 atoms, 2×2×2 k-mesh) to 20 s (28 atoms, 2×2×2 k-mesh) on 4 vCPUs (AMD EPYC), summing to 16 min.", "r²SCAN+rVV10 single point, 28 runs: from 7 s (21 atoms, 18 k-points) to 14 s (35 atoms, 10 k-points) on 16 vCPUs (AMD EPYC), summing to 4.3 min.", "r²SCAN DFPT permittivity and Born charges with their ground state (7 atoms, 72 k-points, further k-points of its own for the field's response): 14 s on 4 vCPUs (AMD EPYC).", "phono3py and FourPhonon, phonon Boltzmann transport with three-phonon scattering and randomly sampled four-phonon processes, after a fit of force constants to given forces (7 atoms, 1,377 three-phonon q-points): 2.4 min on 16 vCPUs (AMD EPYC).", "Together these used 2.8 vCPU-hours."]}}